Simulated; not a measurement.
{"material": "amorphous Zn₇₄Sn₁₉Ge₇ oxide", "family": "amorphous oxide semiconductors", "design": {"base": "Zn", "second": "Ge", "second_percent": 7, "third": "Sn", "third_percent": 19, "fourth": null, "fourth_percent": 0}, "nominal_atomic_percent": {"Ge": 3.1, "O": 55.75, "Sn": 8.41, "Zn": 32.74}, "method": "One cell of this glass, which learned potentials quenched from the melt and DFT then relaxed. One cell's values scatter about the glass's. Springs kept the hot anions from pairing. So fast a quench leaves more disorder than a real glass has, and the composition may really crystallise or unmix. VASP then calculated the cells in r²SCAN+rVV10 at one k-point, without spin. A cell counts as relaxed if no force is over 0.15 eV/Å. A learned potential proposes how the ions follow a strain or a field, and directions in which it slides are pinned. That can leave one cell's modulus a fifth too high. The moduli are Voigt's averages, an upper bound. Neighbours are counted within 1.32 times the cation's usual distance to its three nearest anions, and their means are over the cations. The mean bond length averages each kind of bond's median. The formation energy is from the elements' crystals and molecules, whose runs had their own cutoff and k-meshes, with no correction. The electrons' responses are plain r²SCAN's. ε∞ is from our DFT code, by perturbation theory on a 3×3×3 mesh, with the cells as VASP had relaxed them. The ions' part of κ is VASP's, with Born charges from a finite field at one k-point. The spectrum is VASP's, of independent electrons on a 3×3×3 mesh, with the empty bands raised by HSE06's shift. Tauc's line is fitted where α is 30,000 to 200,000 per cm, and no gap is given where it ends well below the cells' lowest transitions. The index is at 633 nm, from our DFT code's ε∞, with that spectrum's dispersion.", "check_against_measurements": {"summary": "Against measurements on dense films and bulk glasses of oxides and oxynitrides, this method's mean error, and its root-mean-square error in a change, were: density 1% low and 5% (45 cases); Young's modulus 18% low and 21% (29 cases); index 1% high and 3% (34 cases); dielectric constant κ 3% low and 37% (76 cases); Tauc gap 13% low and 23% (31 cases, and 1 with no value). Over amorphous materials of all sorts, they were 1% high and 2% for 50 bond lengths, and 1% high and 13% for 53 coordination numbers. No formation energy or thermal conductivity was compared. Those cases had ε∞ from VASP's finite field at one k-point, so the index and κ with our DFT code's ε∞ haven't been compared with measurements.", "properties": {"density": {"bar": "met", "least_change_taken_as_resolved": "12%"}, "Young's modulus": {"bar": "missed, with an error in a change of 21% (23% among films), against a bar of 11% and 64% for predicting no change", "least_change_taken_as_resolved": "26%"}, "refractive index": {"bar": "missed, with an error in a change of 4.1% among films, against a bar of 3.5% and 19% for predicting no change", "least_change_taken_as_resolved": "7%"}, "dielectric constant κ": {"bar": "missed, with an error in a change of 37% (45% among films), against a bar of 15% and 90% for predicting no change", "least_change_taken_as_resolved": "57%"}, "mean bond length": {"bar": "missed, with an error in a change of 2.7% among films, against a bar of 2% and 22% for predicting no change", "least_change_taken_as_resolved": "4%"}, "mean coordination number": {"bar": "missed, with an error in a change of 13% (15% among films), against a bar of 10% and 69% for predicting no change", "least_change_taken_as_resolved": "17%"}}}, "atoms_in_the_cell": {"Ge": 3, "O": 54, "Sn": 8, "Zn": 32}, "density_g_per_cm3": 5.56, "youngs_modulus_gpa": 81.318, "mean_coordination": 4.488, "mean_bond_length_angstrom": 1.989, "formation_energy_ev_per_atom": -1.599, "static_dielectric_constant": 11.971, "refractive_index": 2.071, "bulk_modulus_gpa": 90.0, "shear_modulus_gpa": 30.131, "electronic_dielectric_constant": 4.047, "hse06_gap_between_levels_at_gamma_ev": 2.255, "failures": [], "structure_from_the_learned_potential": {"cubic_cell_side_angstrom": 10.738, "positions_angstrom": {"Ge": [[7.146, 2.105, 7.472], [4.538, 5.757, 6.618], [0.791, 4.37, 4.298]], "O": [[9.331, 7.01, 3.732], [5.259, 1.307, 3.708], [10.183, 10.187, 8.894], [0.89, 8.36, 5.627], [0.67, 5.222, 5.849], [5.739, 1.623, 6.535], [9.33, 9.113, 6.456], [6.556, 6.346, 3.424], [1.153, 8.302, 1.721], [9.517, 10.475, 0.557], [2.416, 9.352, 7.522], [3.753, 4.633, 7.731], [0.64, 7.821, 8.9], [3.182, 1.569, 8.574], [4.145, 10.141, 5.871], [2.912, 1.127, 1.604], [7.643, 8.103, 8.698], [8.769, 5.815, 6.003], [4.201, 3.814, 2.623], [10.161, 0.93, 4.089], [0.809, 0.726, 6.6], [0.682, 1.881, 9.817], [8.35, 2.127, 2.524], [0.437, 5.58, 0.144], [8.782, 5.338, 8.686], [6.331, 3.231, 8.567], [6.538, 7.958, 1.228], [8.616, 2.776, 6.674], [7.804, 0.845, 8.573], [3.523, 7.609, 3.856], [6.338, 4.493, 0.496], [3.12, 3.603, 10.417], [4.291, 9.491, 1.702], [6.196, 8.994, 4.495], [8.588, 9.602, 2.947], [4.202, 7.375, 9.494], [3.139, 6.91, 6.649], [1.795, 2.941, 4.347], [2.166, 10.216, 3.973], [1.031, 5.616, 3.106], [4.556, 4.853, 5.131], [9.815, 3.868, 4.178], [5.917, 6.653, 7.09], [6.01, 1.264, 0.559], [9.543, 7.702, 0.406], [1.909, 10.05, 10.709], [0.783, 3.146, 1.55], [7.803, 0.533, 5.322], [8.769, 2.894, 10.626], [8.68, 5.145, 2.015], [0.749, 3.97, 8.253], [5.399, 9.983, 8.536], [4.033, 6.373, 1.569], [7.14, 3.634, 4.458]], "Sn": [[2.35, 9.917, 2.006], [0.165, 9.09, 10.54], [2.86, 8.664, 5.424], [1.096, 3.806, 10.379], [5.85, 0.106, 5.148], [8.604, 2.224, 4.584], [8.196, 5.3, 4.064], [0.427, 9.559, 7.256]], "Zn": [[7.837, 6.642, 7.48], [2.515, 2.88, 2.439], [5.195, 8.336, 3.007], [4.857, 0.747, 1.935], [4.335, 3.135, 8.788], [2.488, 1.18, 10.385], [8.293, 9.732, 8.046], [9.717, 4.39, 7.205], [7.004, 6.075, 1.393], [6.142, 0.36, 9.747], [7.108, 2.706, 1.093], [1.27, 1.986, 7.927], [10.319, 6.998, 5.427], [9.25, 10.002, 4.766], [8.179, 8.951, 1.103], [9.515, 1.228, 9.897], [10.006, 6.456, 9.613], [7.605, 4.219, 9.706], [4.694, 7.91, 0.454], [5.221, 3.181, 4.221], [10.266, 6.444, 1.884], [2.325, 6.832, 2.352], [5.71, 8.08, 8.537], [1.268, 1.049, 4.743], [9.63, 3.461, 1.636], [9.407, 0.516, 2.278], [2.609, 7.734, 8.63], [7.715, 8.107, 3.782], [4.381, 4.573, 0.782], [3.846, 10.732, 7.723], [1.976, 5.062, 7.23], [4.6, 5.709, 3.404]]}}, "structure_relaxed_by_dft": {"cubic_cell_side_angstrom": 10.719, "positions_angstrom": {"Ge": [[7.142, 2.104, 7.454], [4.537, 5.746, 6.609], [0.801, 4.361, 4.295]], "O": [[9.326, 6.998, 3.725], [5.257, 1.293, 3.703], [10.162, 10.173, 8.876], [0.889, 8.351, 5.605], [0.678, 5.222, 5.845], [5.724, 1.623, 6.524], [9.303, 9.079, 6.446], [6.534, 6.34, 3.429], [1.141, 8.273, 1.716], [9.496, 10.457, 0.555], [2.406, 9.34, 7.518], [3.754, 4.645, 7.748], [0.626, 7.8, 8.865], [3.18, 1.568, 8.559], [4.139, 10.114, 5.861], [2.898, 1.122, 1.603], [7.642, 8.083, 8.713], [8.754, 5.804, 5.99], [4.206, 3.806, 2.614], [10.154, 0.935, 4.079], [0.793, 0.726, 6.587], [0.675, 1.873, 9.807], [8.322, 2.123, 2.524], [0.448, 5.585, 0.145], [8.765, 5.324, 8.663], [6.323, 3.238, 8.543], [6.515, 7.961, 1.234], [8.623, 2.764, 6.662], [7.796, 0.845, 8.564], [3.526, 7.579, 3.847], [6.319, 4.492, 0.485], [3.103, 3.591, 10.402], [4.267, 9.463, 1.698], [6.19, 8.972, 4.497], [8.59, 9.583, 2.946], [4.195, 7.351, 9.467], [3.135, 6.903, 6.634], [1.819, 2.937, 4.352], [2.164, 10.188, 3.965], [1.034, 5.6, 3.091], [4.539, 4.826, 5.13], [9.805, 3.862, 4.173], [5.922, 6.661, 7.051], [5.996, 1.261, 0.557], [9.514, 7.687, 0.402], [1.902, 10.017, 10.68], [0.777, 3.136, 1.556], [7.795, 0.528, 5.322], [8.754, 2.896, 10.61], [8.655, 5.139, 2.015], [0.746, 3.964, 8.243], [5.411, 9.97, 8.484], [4.029, 6.365, 1.554], [7.126, 3.628, 4.472]], "Sn": [[2.33, 9.899, 1.998], [0.153, 9.069, 10.513], [2.858, 8.641, 5.409], [1.081, 3.799, 10.366], [5.842, 0.099, 5.149], [8.594, 2.22, 4.575], [8.179, 5.292, 4.059], [0.421, 9.536, 7.241]], "Zn": [[7.834, 6.64, 7.463], [2.517, 2.88, 2.429], [5.207, 8.306, 2.991], [4.846, 0.736, 1.935], [4.336, 3.127, 8.772], [2.485, 1.172, 10.369], [8.269, 9.715, 8.036], [9.708, 4.381, 7.187], [6.983, 6.072, 1.393], [6.13, 0.364, 9.72], [7.081, 2.715, 1.106], [1.257, 1.98, 7.919], [10.305, 6.988, 5.421], [9.253, 9.982, 4.76], [8.153, 8.953, 1.098], [9.488, 1.23, 9.869], [9.969, 6.442, 9.599], [7.589, 4.222, 9.69], [4.674, 7.915, 0.441], [5.21, 3.167, 4.218], [10.243, 6.456, 1.884], [2.324, 6.811, 2.341], [5.707, 8.065, 8.511], [1.288, 1.049, 4.735], [9.609, 3.459, 1.639], [9.398, 0.522, 2.272], [2.597, 7.724, 8.624], [7.712, 8.092, 3.789], [4.365, 4.572, 0.767], [3.829, 10.714, 7.706], [1.978, 5.067, 7.228], [4.58, 5.691, 3.401]]}}, "run_times": ["r²SCAN response to a field in our DFT code, 4 runs (97 to 102 atoms): 28 to 31 s each on one H100."]}